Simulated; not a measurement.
{"formula": "MgVSi2O6", "space_group": "C2/c", "property": "lattice thermal conductivity", "of": {"temperature_K": 300}, "method": {"name": "the phonons' Boltzmann equation with three-phonon, four-phonon and isotope scattering but none by spins, and wave-like tunnelling between branches, on forces from r²SCAN+U", "program": "The DFT code, phono3py 4.13 and FourPhonon 1.3, with our own scripts for the force constants", "known_error": "In our test of r²SCAN near 300 K on 44 crystals that are bonded in three dimensions, it lay typically 13% above single crystals' measured values and 50% above polycrystals', and one in ten was off by a factor of 2. None of those was a metal or a magnet, or held hydrogen."}, "notes": ["The crystal is taken as perfectly ordered, and any mixing of its elements on one kind of site, as in a solid solution, would usually lower the conductivity, and greatly if their masses differ widely.", "The conductivity is a mean over directions, for the perfect lattice as it is at 0 K, whether or not that survives to this temperature.", "The force constants were fitted to the forces in 70 randomly displaced supercells, with Born charges found by perturbation theory with PBEsol+U, on the crystal as relaxed in that, with a U of 2.4 eV on V.", "The forces are those of the antiferromagnetic state that was calculated, at 0 K. Heat that the spins carry is left out, and so is their scattering of phonons. That scattering would lower the lattice's part, above all where the spins are disordered. In our test at 300 K, MnF₂, MnO and MnTe, and NiO and Fe₂O₃ with a U, came out at 0.7 to 1.4 times their measured conductivities, but Cr₂O₃ at 3.4 times.", "The strongest bonds set the cubic forces' share, which says little of a loosely held atom.", "The carriers' medians are weighted by the heat that each mode carries, and that of the free path needn't be the product of the other two. These medians follow whichever modes still carry the heat, so more scattering can raise them.", "Branches are counted from the lowest at each wavevector.", "The phonons' mesh has 350 wavevectors, and a listed mode's share of the heat is that of all its equivalent wavevectors together. The modes nearest Γ also stand for the longer waves that the mesh misses, so their shares, and those of the lowest frequencies, depend on the mesh.", "Tunnelling between branches is in the conductivity, and is left out of the shares of the heat and of the medians.", "An element's sites are numbered in the order in which the structure lists them.", "The heat capacity and the diffusivity too are the vibrations' alone.", "Wavevectors q are in the reciprocal axes of the conventional cell.", "The remaining notes are on the crystal's structure and ground state.", "In our tests on oxides, the gap in r²SCAN with a U missed measured ones by 0.5 eV on average, and was about as often too wide as too narrow.", "r²SCAN+U can choose the wrong magnetic order, or give one to a crystal that really has none."], "structure": {"cell": {"a": 10.124, "b": 8.864, "c": 5.326, "beta": 111.87}, "sites": [["Mg", "4e", 0, 0.237, 0.25], ["V", "4e", 0, 0.5902, 0.25], ["Si", "8f", 0.2056, 0.0898, 0.697], ["O", "8f", 0.1184, 0.2431, 0.6509], ["O", "8f", 0.1226, 0.4018, 0.1743], ["O", "8f", 0.1524, 0.0297, 0.3779]], "relaxed_in": "r²SCAN+U (U = 1 eV on V)", "starting_structure": "a calculated one from the Alexandria database"}, "values": {"conductivity_W_per_m_K": 9.1, "conductivity_by_axis_W_per_m_K": {"a": 8.1, "b": 7.5, "c": 12}, "principal_conductivities_W_per_m_K": [7.5, 7.8, 12], "isotopically_pure_conductivity_W_per_m_K": 9.1, "conductivity_in_100_nm_grains_W_per_m_K": 6.2, "conductivity_by_axis_within_one_100_nm_grain_W_per_m_K": {"a": 5.5, "b": 4.7, "c": 8.7}, "frequency_below_which_heat_is_carried_in_100_nm_grains_cm-1": {"50%": 123, "90%": 310}, "percent_of_heat_by_the_lowest_three_branches_in_100_nm_grains": 55, "lattice_thermal_diffusivity_mm2_per_s": 3.7, "isochoric_heat_capacity_MJ_per_m3_K": 2.45, "heat_carriers": {"median_free_path_nm": 33, "median_speed_km_per_s": 3.9, "median_lifetime_ps": 7.4, "percent_of_heat_capacity_that_carries_half_the_heat": 1.0}, "frequency_below_which_heat_is_carried_cm-1": {"50%": 86, "90%": 268}, "percent_of_heat_by_frequency_cm-1": {"0 to 50": 24, "50 to 100": 33, "100 to 150": 17, "150 to 200": 9, "200 to 250": 6, "250 to 300": 4, "300 to 350": 2, "350 to 400": 1, "over 400": 4}, "percent_of_heat_by_branch": {"1": 27, "2": 24, "3": 18, "4": 3, "5": 3, "6": 3, "7 to 60": 22}, "modes_that_carry_the_most_heat": [{"branch": 1, "at": "q = (0, 1/5, 0)", "equivalent_wavevectors": 2, "frequency_cm-1": 31, "speed_km_per_s": 4.2, "lifetime_ps": 140, "percent_of_heat": 5.4}, {"branch": 3, "at": "q = (1/5, 0, 0)", "equivalent_wavevectors": 2, "frequency_cm-1": 59, "speed_km_per_s": 8.2, "lifetime_ps": 30, "percent_of_heat": 3.9}, {"branch": 2, "at": "q = (0, 0, 1/7)", "equivalent_wavevectors": 2, "frequency_cm-1": 42, "speed_km_per_s": 4.3, "lifetime_ps": 80, "percent_of_heat": 3.9}, {"branch": 1, "at": "q = (1/5, 1/5, 0)", "equivalent_wavevectors": 4, "frequency_cm-1": 39, "speed_km_per_s": 3.9, "lifetime_ps": 39, "percent_of_heat": 2.2}, {"branch": 1, "at": "q = (1/5, 1/5, −1/7)", "equivalent_wavevectors": 4, "frequency_cm-1": 42, "speed_km_per_s": 3.4, "lifetime_ps": 45, "percent_of_heat": 2.1}, {"branch": 2, "at": "q = (1/5, 1/5, 0)", "equivalent_wavevectors": 4, "frequency_cm-1": 46, "speed_km_per_s": 4.5, "lifetime_ps": 25, "percent_of_heat": 1.9}, {"branch": 3, "at": "q = (0, 1/5, 0)", "equivalent_wavevectors": 2, "frequency_cm-1": 52, "speed_km_per_s": 6.7, "lifetime_ps": 16, "percent_of_heat": 1.6}, {"branch": 1, "at": "q = (1/5, 0, −1/7)", "equivalent_wavevectors": 2, "frequency_cm-1": 42, "speed_km_per_s": 4.6, "lifetime_ps": 28, "percent_of_heat": 1.6}], "heat_capacity_weighted_anharmonic_linewidth_percent_of_frequency": 1.4, "cubic_forces_at_classical_thermal_displacements_percent_of_harmonic": 13, "four_phonon_percent_of_heat_carrying_phonons_scattering": 9, "tunnelling_percent_of_conductivity": 7}, "ground_state": {"method": "r²SCAN+U", "program": "dft", "energy_above_hull_meV_per_atom": 21, "magnetic_order": "antiferromagnetic"}, "notes_on_the_results": {"notes": ["The direction of the lowest principal value lies along b.", "The conductivity would be 10% higher without four-phonon scattering, and 1% lower in the relaxation-time approximation.", "Our own correction for the longest sound waves, which phono3py's mesh samples poorly, gives 14% of the conductivity.", "The grains' walls are taken to scatter every phonon. The conductivity in grains includes 0.60 W/(m K) of tunnelling, which was calculated again with the walls' scattering added to the modes' widths. The values by axis within one grain include tunnelling.", "Tunnelling isn't calculated again for the mean values without four-phonon scattering and with one isotope of each element, but is held at 0.59 W/(m K).", "By the fitted force constants, the lowest optical mode at Γ is 115 cm⁻¹, with 70% of its kinetic energy on O (63% on O3) and 27% on Si; and the lowest mode of the waves that double the cell, at the zone-boundary point q = (1, 0, 0), is 74 cm⁻¹, with 62% of its kinetic energy on O (35% on O1 and 21% on O3), 24% on Si and 14% on Mg. A mode can be low because its atoms are heavy, so these shares needn't show which atom is held most loosely.", "A separate calculation of its harmonic spectrum, by frozen waves, found no imaginary mode at its own wavevectors."]}, "run_times": {"this_property": ["Drawing of randomly displaced supercells: 4 s on 4 vCPUs (AMD EPYC).", "r²SCAN+U single point, 74 runs (spin-polarised): from 11 s (60 atoms, 6 k-points) to 41 s (100 atoms, 2×2×2 k-mesh) on 16 vCPUs, summing to 27 min.", "PBEsol+U single point (20 atoms, 45 k-points, spin-polarised): 22 s on 4 vCPUs (AMD EPYC).", "PBEsol+U single point (20 atoms, 175 k-points, spin-polarised): 20 s on 16 vCPUs (AMD EPYC).", "PBEsol+U relaxation (20 atoms, 45 k-points, spin-polarised, 6 steps): 18 s on 16 vCPUs (AMD EPYC).", "PBEsol+U single point with band energies, 2 runs (20 atoms, 175 k-points, spin-polarised): 23 s (bands at 10 k-points) and 32 s (bands at 79 k-points) on 16 vCPUs (AMD EPYC).", "PBEsol+U DFPT permittivity and Born charges with their ground state (20 atoms, 75 k-points, further k-points of its own for the field's response, spin-polarised): 55 s on 16 vCPUs (AMD EPYC).", "phono3py and FourPhonon, phonon Boltzmann transport with three-phonon scattering and randomly sampled four-phonon processes, after a fit of force constants to given forces (20 atoms, 350 three-phonon q-points): 4.6 min on 16 vCPUs (AMD EPYC).", "Together these used 9.1 vCPU-hours."]}}